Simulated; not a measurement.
{"formula": "PbBi2MgO6", "space_group": "R3", "property": "orbital make-up of the electronic states", "method": {"name": "r²SCAN, with Löwdin's projections of the states", "program": "our DFT code", "known_error": "In our tests on 61 crystals, our DFT code and VASP agreed within 0.05 eV on a centre and 1 point on a share nine times in ten, but another choice of orbitals often changes a share by 10 to 60% of itself, and typically moves a centre by 0.1 eV, or by 0.3 for an early metal's d and 0.7 for a metal's p."}, "notes": ["Our DFT code projects the states on free atoms' orbitals, made orthogonal by Löwdin's method, and our own script averages over energy, so counts and shares are approximate.", "A shell's centre is the mean energy of the middle 80% of its filled states, over all its element's atoms, and its marks are the means around their 10% and 90% points. Its count includes its share of the bonds, so a formally empty shell has one too.", "What a shell has below the lowest energy that is counted, as in the 2s bands of N, O and F, is left out, so its count can be short.", "Energies are from the valence-band top, and states are counted down to −12 eV, or −17 for Pb 6s and Bi 6s. A shell may have gaps between its marks, so its centre is a mean and needn't be a level. Weight in a distant band can pull a mark far out, and the centre too.", "The shares of the highest filled and the lowest empty state are means over any states that are degenerate with them. Those within 0.3 eV can differ, since a flatter band nearby can outweigh that state.", "The rest of the states lies in shells that aren't named, such as most elements' outer s, or in no orbital, as between the atoms. Most metals' empty p shells aren't projected on, so their neighbours' counts and shares take in part of that weight.", "These states are calculated without spin–orbit coupling, which would split Bi 6p and Pb 6p.", "The remaining notes are on the crystal's structure and ground state.", "The gap in r²SCAN is typically 20 to 30% too narrow, by our tests."], "values": {"filled_shells": {"Pb 6s": {"electrons_per_atom": 0.9, "centre_eV": -7.25, "lower_mark_eV": -7.9, "upper_mark_eV": -5.8}, "Pb 6p": {"electrons_per_atom": 0.9, "centre_eV": -3.8, "lower_mark_eV": -5.3, "upper_mark_eV": -2.0}, "Bi 6s": {"electrons_per_atom": 1.8, "centre_eV": -8.22, "lower_mark_eV": -9.6, "upper_mark_eV": -0.6}, "Bi 6p": {"electrons_per_atom": 1.4, "centre_eV": -3.35, "lower_mark_eV": -4.6, "upper_mark_eV": -1.5}, "O 2p": {"electrons_per_atom": 5.0, "centre_eV": -2.31, "lower_mark_eV": -5.1, "upper_mark_eV": -0.6}}, "shares_within_0.3_eV_of_the_valence_band_top_percent": {"O 2p": 82, "Bi 6s": 12, "Bi 6p": 3, "the rest": 2}, "shares_within_0.3_eV_of_the_conduction_band_bottom_percent": {"O 2p": 47, "Pb 6s": 35, "Bi 6p": 6, "Bi 6s": 2, "Pb 6p": 1, "the rest": 10}, "shares_of_the_highest_filled_state_percent": {"O 2p": 82, "Bi 6s": 13, "Bi 6p": 3, "the rest": 2}, "shares_of_the_lowest_empty_state_percent": {"O 2p": 50, "Pb 6s": 35, "Bi 6s": 4, "Bi 6p": 1, "Pb 6p": 1, "the rest": 10}}, "structure": {"cell": {"a": 5.811, "c": 14.484}, "sites": [["Pb", "3a", 0, 0, 0], ["Bi", "3a", 0, 0, 0.2159], ["Bi", "3a", 0, 0, 0.7186], ["Mg", "3a", 0, 0, 0.5006], ["O", "9b", 0.0273, 0.6016, 0.7743], ["O", "9b", 0.0371, 0.4333, 0.2715]], "relaxed_in": "r²SCAN", "starting_structure": "a calculated one from the Alexandria database"}, "ground_state": {"method": "r²SCAN", "program": "our DFT code", "energy_above_hull_meV_per_atom": 32, "magnetic_order": "none"}, "run_times": {"this_property": ["Our DFT code, r²SCAN single point with density of states (10 atoms, 6×6×6 k-mesh, 12×12×12 k-mesh for the density of states): 32 s on 16 vCPUs (Intel Xeon)."]}}